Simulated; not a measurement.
{"material": "amorphous Ti₀.₇Ta₀.₃O₁.₅₆N₀.₃₉ on 4H-SiC", "family": "amorphous insulators on GaN and silicon carbide", "design": {"channel": "4H-SiC", "host": "Ti", "guest": "Ta", "share": 0.3, "nitrogen": 0.2}, "what": "one cell of amorphous Ti₀.₇Ta₀.₃O₁.₅₆N₀.₃₉", "formula": "Ta11Ti26N15O57", "method": "Quenched from the melt with the learned potential PET-MAD, which also gave the vibrations, and relaxed with its cell in r²SCAN (our DFT code). The gap with vibrations is from one snapshot, so its difference from the gap at rest is noisy. A gap is at Γ. It passes over one filled level for every 20 anions, and up to as many empty ones that are spread over fewer than ten atoms. Our DFT code is version 0.2.0, and VASP is version 6.6.1, in our patched build r10. PET-MAD gives forces in two ways, as the gradient of its energy and by a quicker direct prediction, which needn't agree with it. This cell was quenched with the gradient, and the glasses in the method's own check against measurements with the direct forces. The optical permittivity is from r²SCAN in VASP.", "check_against_measurements": {"summary": "Barriers for holes were compared with 18 photoemission values from three groups, mostly of simple oxides on GaN. A change of insulator within one group's values was 0.63 eV off, against 1.03 eV for predicting no change, but among the metal oxides alone it was hardly better than predicting no change. Barriers for electrons failed the same check (1.6 eV off, no better than no change), and oxynitrides, the interface's own dipole and the other properties are unchecked.", "properties": {"barrier for holes": {"bar": "missed, with an error in a change of 0.63 eV, where 0.5 was allowed and predicting no change gives 1.03", "least_change_taken_as_resolved": "0.65 eV"}}, "failed": {"barrier for electrons": "an error in a change of 1.63 eV, against a bar of 0.50 and 1.60 for predicting no change"}}, "known_limit": "Against 12 measured cases on GaN and SiC, ten of this method's conduction edges were within about 0.8 eV, as often high as low. MgO's was about 3 eV too low, and that of an oxide of Al and Ti 1.5 eV too high. So a change in the barrier for electrons between insulators was no better than predicting none.", "caveats": ["By our own rule, a cell is partly crystallised if its cations' strongest Bragg peak is over half a perfect crystal's. Glassy ones have 0.15 to 0.4 of it, and some lie between.", "The hybrid's gaps of these glasses can miss those of real films by about 2 eV either way. Silica's is 9.9 eV against a measured 8.9 (Afanas'ev and Stesmans, 2000), and MgO's barriers on GaN are 2.3 eV for holes and 0.1 for electrons, against a measured 1.2 and 2.8 (Supardan and colleagues, 2019)."], "quench_ps": 14.4, "partly_crystallised": false, "density_g_cm3": 4.902, "optical_permittivity_zz": 5.399, "gap_ev": {"r2scan": 2.867, "hse06": 3.843, "dielectric_dependent_pbe0": 4.052, "dielectric_dependent_pbe0_with_vibrations": 3.924}, "cations": {"Ta": {"anions_around": 5.455, "median_bond_angstrom": 1.991}, "Ti": {"anions_around": 5.308, "median_bond_angstrom": 1.94}}, "largest_force_left_ev_angstrom": 0.071, "structure_from_learned_potential": {"lattice_angstrom": [[11.421, 0.0, 0.0], [0.0, 11.421, 0.0], [0.0, 0.0, 11.421]], "sites_fractional": [["O", 0.3723, 0.3992, 0.119], ["O", 0.0682, 0.1878, 0.4667], ["O", 0.5242, 0.2005, 0.2108], ["O", 0.4202, 0.7939, 0.4646], ["N", 0.5468, 0.8979, 0.6248], ["O", 0.3943, 0.4751, 0.3497], ["Ti", 0.5386, 0.1782, 0.8656], ["Ti", 0.3167, 0.8684, 0.1021], ["Ti", 0.2964, 0.1913, 0.75], ["O", 0.9681, 0.8083, 0.6932], ["Ti", 0.5583, 0.8832, 0.997], ["O", 0.7008, 0.2354, 0.3708], ["N", 0.7523, 0.823, 0.5334], ["Ti", 0.988, 0.5023, 0.4675], ["Ti", 0.6296, 0.1469, 0.0893], ["O", 0.6258, 0.6069, 0.5104], ["Ta", 0.4758, 0.4667, 0.8352], ["O", 0.2252, 0.644, 0.442], ["N", 0.4614, 0.3089, 0.7582], ["O", 0.255, 0.0109, 0.0879], ["Ta", 0.4697, 0.3654, 0.2467], ["Ta", 0.3861, 0.9373, 0.574], ["Ti", 0.7527, 0.9001, 0.3848], ["O", 0.9382, 0.9655, 0.4254], ["N", 0.8396, 0.4763, 0.5594], ["N", 0.9072, 0.382, 0.3487], ["Ti", 0.1559, 0.3075, 0.5559], ["O", 0.7529, 0.4286, 0.7667], ["O", 0.0524, 0.427, 0.613], ["N", 0.0052, 0.113, 0.2429], ["Ta", 0.9113, 0.4207, 0.7297], ["O", 0.6255, 0.375, 0.5507], ["O", 0.9509, 0.286, 0.8095], ["O", 0.1401, 0.2335, 0.7019], ["Ti", 0.5716, 0.1446, 0.3794], ["O", 0.3549, 0.078, 0.6556], ["Ta", 0.0581, 0.2717, 0.2945], ["N", 0.9502, 0.9174, 0.1156], ["O", 0.2151, 0.5448, 0.2012], ["Ta", 0.3138, 0.7405, 0.8374], ["N", 0.6203, 0.8004, 0.3545], ["O", 0.0365, 0.3853, 0.1556], ["O", 0.5958, 0.7714, 0.8743], ["Ti", 0.9957, 0.9298, 0.2771], ["Ti", 0.9139, 0.8993, 0.8121], ["Ta", 0.9341, 0.0944, 0.538], ["Ta", 0.9426, 0.0817, 0.081], ["O", 0.762, 0.6369, 0.9846], ["O", 0.3345, 0.8335, 0.2695], ["O", 0.8526, 0.8276, 0.2741], ["Ti", 0.0414, 0.6364, 0.932], ["N", 0.5566, 0.5584, 0.7339], ["Ti", 0.684, 0.5104, 0.6252], ["Ti", 0.4951, 0.8942, 0.3126], ["O", 0.2383, 0.3024, 0.9575], ["O", 0.3828, 0.1446, 0.8942], ["O", 0.8626, 0.2459, 0.5673], ["O", 0.3132, 0.3003, 0.5837], ["O", 0.0664, 0.1699, 0.0054], ["O", 0.2036, 0.272, 0.212], ["O", 0.7034, 0.8419, 0.0709], ["O", 0.1438, 0.5189, 0.9821], ["Ti", 0.5917, 0.7586, 0.5098], ["Ta", 0.678, 0.9912, 0.6549], ["O", 0.7855, 0.6142, 0.1977], ["O", 0.2289, 0.9119, 0.5057], ["O", 0.1083, 0.8133, 0.3024], ["O", 0.9672, 0.5452, 0.8222], ["O", 0.5595, 0.1503, 0.5508], ["Ti", 0.7865, 0.3373, 0.4627], ["O", 0.6379, 0.0113, 0.3033], ["Ta", 0.844, 0.7653, 0.0965], ["Ti", 0.0341, 0.1404, 0.8147], ["O", 0.1982, 0.7586, 0.0919], ["O", 0.6003, 0.2651, 0.9849], ["O", 0.444, 0.0125, 0.4195], ["O", 0.5991, 0.4503, 0.2091], ["O", 0.9335, 0.0339, 0.9069], ["O", 0.3476, 0.5739, 0.8457], ["O", 0.9238, 0.7845, 0.9323], ["Ti", 0.2428, 0.5127, 0.3578], ["O", 0.7629, 0.0456, 0.5186], ["N", 0.9701, 0.0447, 0.6861], ["Ti", 0.8669, 0.7256, 0.6069], ["N", 0.188, 0.0798, 0.837], ["Ti", 0.2521, 0.7967, 0.404], ["O", 0.7633, 0.91, 0.7715], ["O", 0.5799, 0.5125, 0.9585], ["O", 0.8134, 0.4184, 0.0956], ["O", 0.973, 0.6556, 0.5136], ["O", 0.7647, 0.6551, 0.7159], ["Ti", 0.6677, 0.6398, 0.8488], ["Ti", 0.4887, 0.2857, 0.5729], ["Ti", 0.6999, 0.5175, 0.0905], ["Ti", 0.1091, 0.6761, 0.1943], ["O", 0.4641, 0.2761, 0.4021], ["Ta", 0.2017, 0.3989, 0.0826], ["N", 0.9845, 0.6383, 0.0978], ["O", 0.4871, 0.8972, 0.146], ["O", 0.3363, 0.8191, 0.6979], ["O", 0.1529, 0.7312, 0.8573], ["O", 0.6385, 0.1139, 0.7564], ["O", 0.7896, 0.138, 0.0975], ["Ti", 0.9161, 0.4975, 0.2092], ["O", 0.018, 0.5795, 0.3127], ["N", 0.3886, 0.829, 0.9549], ["Ti", 0.2304, 0.1302, 0.9805], ["N", 0.1392, 0.3961, 0.4092], ["N", 0.5777, 0.0425, 0.9767]]}, "structure_after_r2scan": {"lattice_angstrom": [[11.607, -0.049, -0.092], [-0.049, 11.137, 0.013], [-0.092, 0.013, 11.419]], "sites_fractional": [["O", 0.3705, 0.4014, 0.1273], ["O", 0.0668, 0.1881, 0.465], ["O", 0.5314, 0.2032, 0.2152], ["O", 0.4188, 0.792, 0.4625], ["N", 0.5515, 0.8947, 0.6185], ["O", 0.3995, 0.4802, 0.3562], ["Ti", 0.5338, 0.1794, 0.8731], ["Ti", 0.3148, 0.8676, 0.1013], ["Ti", 0.2995, 0.1914, 0.751], ["O", 0.9509, 0.7945, 0.6919], ["Ti", 0.5567, 0.8838, 0.0011], ["O", 0.7028, 0.241, 0.3792], ["N", 0.7544, 0.8039, 0.5208], ["Ti", 0.9944, 0.5096, 0.4638], ["Ti", 0.6376, 0.1594, 0.0921], ["O", 0.6063, 0.5941, 0.5155], ["Ta", 0.4691, 0.4661, 0.845], ["O", 0.2235, 0.6445, 0.448], ["N", 0.4537, 0.3067, 0.7644], ["O", 0.259, 0.016, 0.097], ["Ta", 0.4709, 0.3692, 0.2525], ["Ta", 0.3921, 0.937, 0.5714], ["Ti", 0.749, 0.8851, 0.3763], ["O", 0.9422, 0.9669, 0.4261], ["N", 0.8371, 0.4948, 0.5542], ["N", 0.9128, 0.3792, 0.3496], ["Ti", 0.1598, 0.3093, 0.5554], ["O", 0.7593, 0.4164, 0.7601], ["O", 0.0522, 0.4282, 0.608], ["N", 0.0082, 0.1109, 0.2392], ["Ta", 0.9139, 0.4135, 0.7225], ["O", 0.6226, 0.3645, 0.565], ["O", 0.9616, 0.2855, 0.8122], ["O", 0.1438, 0.2283, 0.6984], ["Ti", 0.5769, 0.142, 0.3786], ["O", 0.3649, 0.0837, 0.6532], ["Ta", 0.0596, 0.2716, 0.2956], ["N", 0.9492, 0.9173, 0.1129], ["O", 0.2153, 0.5488, 0.2035], ["Ta", 0.3067, 0.7452, 0.8346], ["N", 0.6136, 0.7899, 0.3495], ["O", 0.0356, 0.3855, 0.1541], ["O", 0.5899, 0.7771, 0.8738], ["Ti", 0.9932, 0.9316, 0.2769], ["Ti", 0.9074, 0.8995, 0.8025], ["Ta", 0.9361, 0.0932, 0.541], ["Ta", 0.9447, 0.0841, 0.0743], ["O", 0.7612, 0.6323, 0.983], ["O", 0.3333, 0.8219, 0.2668], ["O", 0.8535, 0.8235, 0.2701], ["Ti", 0.038, 0.6401, 0.9253], ["N", 0.5545, 0.5492, 0.7409], ["Ti", 0.6785, 0.5061, 0.6331], ["Ti", 0.4889, 0.8867, 0.3122], ["O", 0.2469, 0.307, 0.9594], ["O", 0.3835, 0.1364, 0.8981], ["O", 0.8719, 0.2555, 0.5747], ["O", 0.3144, 0.3067, 0.5843], ["O", 0.0733, 0.1706, 0.0043], ["O", 0.2014, 0.2715, 0.2114], ["O", 0.701, 0.8396, 0.0713], ["O", 0.1393, 0.5215, 0.9832], ["Ti", 0.591, 0.7509, 0.5083], ["Ta", 0.6704, 0.0061, 0.6532], ["O", 0.7866, 0.6134, 0.1968], ["O", 0.2357, 0.9208, 0.4996], ["O", 0.1096, 0.8165, 0.2996], ["O", 0.966, 0.5459, 0.8133], ["O", 0.567, 0.1389, 0.5507], ["Ti", 0.7959, 0.345, 0.4627], ["O", 0.643, 0.0082, 0.3083], ["Ta", 0.8434, 0.7655, 0.0918], ["Ti", 0.0418, 0.1375, 0.8155], ["O", 0.1917, 0.7621, 0.0851], ["O", 0.5968, 0.2766, 0.9881], ["O", 0.445, 0.0131, 0.4123], ["O", 0.5974, 0.4566, 0.2142], ["O", 0.9361, 0.0337, 0.9045], ["O", 0.3453, 0.5785, 0.8446], ["O", 0.92, 0.7837, 0.9288], ["Ti", 0.2498, 0.515, 0.36], ["O", 0.7707, 0.0444, 0.5269], ["N", 0.9769, 0.0378, 0.6874], ["Ti", 0.8612, 0.7028, 0.5986], ["N", 0.1928, 0.0776, 0.8396], ["Ti", 0.2487, 0.799, 0.4016], ["O", 0.759, 0.921, 0.7665], ["O", 0.5724, 0.5207, 0.9673], ["O", 0.8071, 0.4111, 0.1008], ["O", 0.9852, 0.6626, 0.5095], ["O", 0.7513, 0.6529, 0.7177], ["Ti", 0.6611, 0.6424, 0.8515], ["Ti", 0.4884, 0.2775, 0.5769], ["Ti", 0.6977, 0.5161, 0.0926], ["Ti", 0.1053, 0.6782, 0.1894], ["O", 0.4671, 0.2744, 0.4082], ["Ta", 0.2004, 0.401, 0.0856], ["N", 0.9799, 0.6371, 0.0933], ["O", 0.4842, 0.8936, 0.1469], ["O", 0.338, 0.8233, 0.6946], ["O", 0.1476, 0.7369, 0.8507], ["O", 0.631, 0.1232, 0.7622], ["O", 0.7953, 0.1432, 0.0938], ["Ti", 0.9154, 0.4964, 0.2036], ["O", 0.0168, 0.5829, 0.3077], ["N", 0.3842, 0.8328, 0.954], ["Ti", 0.235, 0.1327, 0.9844], ["N", 0.1435, 0.3986, 0.4074], ["N", 0.5821, 0.0479, 0.9878]]}, "run_times": ["r²SCAN and HSE06 on the channel's crystal in our DFT code (8 atoms): 8 s on 16 vCPUs (Intel Xeon).", "melt and quench of the insulator on the channel with PET-MAD, 10 runs (277 atoms): 812 to 1,460 s each on 16 vCPUs (AMD EPYC, Intel Xeon).", "r²SCAN relaxation of the stack in our DFT code, 10 runs (373 atoms): 227 to 1,441 s each on 16 vCPUs (AMD EPYC, Intel Xeon).", "melt, quench and vibrations of the glass with PET-MAD, on its energy's gradient, 6 runs (109 atoms): 3,675 to 4,419 s each on 4 vCPUs (AMD EPYC).", "r²SCAN relaxation of the glass in our DFT code, 6 runs (109 atoms): 153 to 516 s each on 16 vCPUs (AMD EPYC, Intel Xeon).", "levels of the glass in our DFT code, once with HSE06 and twice with dielectric-dependent PBE0, 6 runs (109 atoms): 297 to 868 s each on 16 vCPUs (AMD EPYC, Intel Xeon)."]}